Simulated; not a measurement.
{"formula": "CaGa2P2", "space_group": "P6_3/mmc", "property": "phonon spectrum", "method": {"name": "harmonic phonons by finite displacements in r²SCAN", "program": "The DFT code for the forces and phonopy 4.13 for the interpolation, with our own scripts for the force constants and sums", "known_error": "In our tests of r²SCAN on insulators without moments, the highest optical frequency at Γ, without any longitudinal shift, was typically 1.3% from the measured one (91 crystals) and the entropy at 298 K 1.2% (62), with nine in ten within about 6 and 4%, but one soft polar mode was 30% too low."}, "notes": ["The force constants are from frozen waves at 4 distinct wavevectors, on a superlattice that is at least 7 Å across.", "The LO–TO splitting is from Born charges and ε∞ found by perturbation theory with r²SCAN.", "The optical frequencies at Γ are without the shift of the longitudinal modes.", "On a superlattice under 10 Å across the displacements may be off by 5% or more, since it has few of the long waves on which they rest.", "The sums over the modes are given whether or not the crystal survives to each temperature, and leave out anharmonicity and thermal expansion.", "An instability between the calculated wavevectors could be missed, as could a weak one to a uniform strain.", "The Debye temperature is that of a Debye spectrum with the same mean frequency, and can lie far from the usual one, which rests on the sound waves.", "The dispersion's lines are in the reciprocal axes of the conventional cell, and run from Γ up to the wave that doubles the primitive cell. A point with * is interpolated, which is least sure for the lowest branches, and can make a real mode imaginary. At ζ = 0 the longitudinal modes have their shift for that direction. On a superlattice under 10 Å across, a low mode with * can be off by half or more, as one was in our test of HfVGe."], "caution": "The crystal's structure or ground state is in some doubt; see the notes after the results.", "structure": {"cell": {"a": 3.84, "c": 16.398}, "sites": [["Ca", "2a", 0, 0, 0], ["Ga", "4f", "1/3", "2/3", 0.1754], ["P", "4f", "1/3", "2/3", 0.6155]], "relaxed_in": "r²SCAN", "starting_structure": "a calculated one from the Materials Project"}, "values": {"has_imaginary_modes": false, "highest_frequency_cm-1": 361, "optical_frequencies_at_gamma_cm-1": [61, 61, 69, 69, 91, 91, 101, 144, 149, 149, 150, 150, 217, 224, 260, 278, 298, 298, 298, 298, 302, 302, 302, 302, 307, 325, 333], "highest_longitudinal_frequency_at_gamma_cm-1": 361, "frequencies_at_zone_boundary_cm-1": {"A": [36, 36, 36, 36, 60, 60, 84, 84, 84, 84, 149, 149, 149, 149, 180, 180, 261, 261, 298, 298, 298, 298, 302, 302, 302, 302, 315, 315, 331, 331], "M": [87, 87, 98, 103, 107, 115, 115, 141, 143, 152, 160, 161, 166, 184, 225, 236, 241, 243, 265, 271, 277, 281, 298, 301, 304, 307, 334, 340, 351, 352], "L": [92, 92, 94, 94, 112, 112, 125, 125, 152, 152, 160, 160, 175, 175, 230, 230, 242, 242, 269, 269, 279, 279, 300, 300, 306, 306, 337, 337, 352, 352]}, "dispersion_cm-1": {"(ζ, 0, 0)": {"ζ = 0": [0, 0, 0, 61, 61, 69, 69, 91, 91, 101, 144, 149, 149, 150, 152, 217, 224, 260, 278, 298, 298, 298, 298, 302, 302, 302, 307, 325, 333, 361], "ζ = 1/4*": [70, 74, 84, 91, 95, 97, 103, 122, 131, 146, 148, 151, 167, 182, 186, 204, 223, 238, 261, 278, 288, 296, 300, 303, 304, 306, 319, 335, 340, 357], "ζ = 1/2": [87, 87, 98, 103, 107, 115, 115, 141, 143, 152, 160, 161, 166, 184, 225, 236, 241, 243, 265, 271, 277, 281, 298, 301, 304, 307, 334, 340, 351, 352]}, "(ζ, ζ, 0)": {"ζ = 0": [0, 0, 0, 61, 61, 69, 69, 91, 91, 101, 144, 149, 149, 150, 152, 217, 224, 260, 278, 298, 298, 298, 298, 302, 302, 302, 307, 325, 333, 361], "ζ = 1/3*": [96, 96, 108, 108, 126, 142, 143, 146, 146, 156, 160, 161, 201, 201, 206, 206, 233, 233, 268, 268, 269, 269, 322, 322, 322, 322, 325, 329, 334, 334], "ζ = 1/2": [87, 87, 98, 103, 107, 115, 115, 141, 143, 152, 160, 161, 166, 184, 225, 236, 241, 243, 265, 271, 277, 281, 298, 301, 304, 307, 334, 340, 351, 352]}, "(0, 0, ζ)": {"ζ = 0": [0, 0, 0, 61, 61, 69, 69, 91, 91, 101, 144, 149, 149, 150, 150, 217, 233, 278, 298, 298, 298, 298, 302, 302, 302, 302, 307, 325, 325, 333], "ζ = 1/4*": [18, 18, 30, 51, 51, 77, 77, 87, 89, 89, 149, 149, 149, 149, 157, 202, 246, 273, 298, 298, 298, 298, 302, 302, 302, 302, 310, 320, 328, 332], "ζ = 1/2": [36, 36, 36, 36, 60, 60, 84, 84, 84, 84, 149, 149, 149, 149, 180, 180, 261, 261, 298, 298, 298, 298, 302, 302, 302, 302, 315, 315, 331, 331]}}, "density_of_states": {"bin_width_cm-1": 20, "percent_of_modes": [0, 0, 1, 2, 10, 8, 6, 12, 4, 5, 3, 7, 1, 9, 6, 12, 7, 6]}, "mean_frequency_cm-1": 211, "mean_frequency_by_element_cm-1": {"Ca": 178, "Ga": 165, "P": 273}, "debye_temperature_of_the_mean_frequency_K": 405, "widest_gap_cm-1": 0, "zero_point_energy_meV_per_atom": 39.2, "vibrational_free_energy_meV_per_atom": {"50 K": 39, "100 K": 36, "200 K": 22, "298 K": -3, "600 K": -120, "1000 K": -335}, "vibrational_entropy_J_per_K_mol_atoms": {"50 K": 2.1, "100 K": 8.1, "200 K": 19.8, "298 K": 28.4, "600 K": 44.9, "1000 K": 57.5}, "isochoric_heat_capacity_J_per_K_mol_atoms": {"50 K": 5.0, "100 K": 12.8, "200 K": 20.3, "298 K": 22.6, "600 K": 24.3, "1000 K": 24.7}, "isochoric_specific_heat_at_298_K_J_per_g_K": 0.468, "mean_on_site_force_constant_N_per_m": {"Ca": 81, "Ga": 139, "P": 147}, "rms_displacement_along_one_axis_at_298_K_Å": {"Ca": 0.091, "Ga": 0.087, "P": 0.082}, "rms_displacement_along_one_axis_at_0_K_Å": {"Ca": 0.051, "Ga": 0.043, "P": 0.049}, "rms_displacement_by_axis_at_298_K_Å": {"Ca": {"c": 0.097, "perpendicular to c": 0.089}, "Ga": {"c": 0.084, "perpendicular to c": 0.088}, "P": {"c": 0.086, "perpendicular to c": 0.079}}}, "ground_state": {"method": "r²SCAN", "program": "dft", "energy_above_hull_meV_per_atom": 0, "magnetic_order": "none"}, "notes_on_the_results": {"notes": ["The zone's boundary is listed only where a wave doubles the cell. The softest mode there has 59% of its kinetic energy on Ga, 25% on P and 16% on Ca, and moves the atoms mostly perpendicular to c.", "The spectrum has no gap wider than 6 cm⁻¹.", "The remaining notes are on the crystal's structure and ground state.", "In r²SCAN, a gap as narrow as this crystal's is often half the real one, or less."]}, "run_times": {"this_property": ["r²SCAN single point (10 atoms, 576 k-points): 10 s on 4 vCPUs (AMD EPYC).", "r²SCAN single point, 20 runs: from 23 s (10 atoms, 576 k-points) to 72 s (20 atoms, 288 k-points) on 16 vCPUs (AMD EPYC), summing to 17 min.", "r²SCAN DFPT permittivity and Born charges with their ground state (10 atoms, 128 k-points, 784-point k-mesh for the density and further k-points of its own for the field's response): 44 s on 16 vCPUs (AMD EPYC).", "phonopy, phonon spectrum and thermal properties from given force constants (10 atoms): 3 s on 4 vCPUs (AMD EPYC).", "phonopy, phonon density of states from given force constants (10 atoms): 3 s on 4 vCPUs (AMD EPYC).", "phonopy, phonon dispersion from given force constants (10 atoms): 2 s on 4 vCPUs (AMD EPYC).", "Together these used 4.7 vCPU-hours."]}}